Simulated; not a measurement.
{"formula": "Ba2Ge", "space_group": "Pnma", "property": "point defect", "of": {"defect": "interstitial H"}, "method": {"name": "r²SCAN supercell at one k-point, searched from several starting structures in PBEsol, corrected for its size, and set against HSE06's band edges", "program": "VASP 6.6.1, with our DFT code for the band edges and the permittivity, and pydefect 0.10.1 for the correction", "known_error": "Hydrogen's levels were 0.07 eV from measured ones on average in eight semiconductors; formation energies were 0.5 eV off for Schottky and Frenkel pairs, nearly all in halides, and a like calculation of neutral oxygen vacancies was 0.8 eV off."}, "notes": ["H₂ is taken as no richer than at 1000 K and 1 bar, and all else is at 0 K."], "caution": "Some of these results are doubtful; see the notes after them.", "values": {"host_band_gap_eV": 0.31, "stable_charges": [1, -1], "further_charges_may_be_stable": true, "transition_levels": [{"charges": "+1/-1", "above_valence_band_eV": 0.2, "below_conduction_band_eV": 0.11}], "formation_energy_with_fermi_level_at_valence_band_top_eV": {"+1": 0.37, "-1": 0.77}, "formation_energy_with_fermi_level_in_mid_gap_eV": 0.53, "growth_for_these_energies": {"favours_the_defect": "most", "chemical_potentials_from_elements_at_0_K_eV": {"H": -0.71}, "in_equilibrium_with": ["H₂ gas at 1000 K and 1 bar"]}}, "structure": {"cell": {"a": 8.485, "b": 5.443, "c": 10.143}, "sites": [["Ba", "4c", 0.0173, 0.25, 0.1716], ["Ba", "4c", 0.1466, 0.25, 0.5846], ["Ge", "4c", 0.2491, 0.25, 0.9017]], "relaxed_in": "r²SCAN", "starting_structure": "a measured one from the Crystallography Open Database"}, "ground_state": {"method": "r²SCAN", "program": "our DFT code", "energy_above_hull_meV_per_atom": 0, "magnetic_order": "none"}, "notes_on_the_results": {"notes": ["Charges from +1 to −1 were calculated, in a supercell of 48 atoms whose images lie 13.2 Å apart. There, at one mean-value k-point, away from Γ, VASP relaxed twelve defect structures with PBEsol, and then, with r²SCAN, the best at each charge that the defect held. A relaxation stops, often at its first step in the second functional, once it is predicted to gain under 4 meV more in the first or 8 meV in the second, and that gain is counted. One that runs out of steps may have up to 50 meV left. The size correction (after Kumagai and Oba) uses a static permittivity of 25 to 38 by axis, from our DFT code's perturbation theory with r²SCAN. That functional gives this crystal a direct gap of only 0.19 eV, so the permittivity is a rough one, from a coarse k-mesh that avoids the points of high symmetry.", "Aligned by the mean electrostatic potential, HSE06's valence-band top lies 0.15 eV below r²SCAN's, and its conduction-band bottom 0.01 eV above r²SCAN's, whose gap is 0.15 eV with the supercell's settings. Unless it is said below, a deep level stays put while those edges move, so its depth changes by that edge's shift.", "The level (+1/−1) is where those two charges cross, but the charge 0 may be stable between them, since not every starting structure settled in the search for a distortion that traps its electron. The charge of −1 may not be stable at all, since the state at a charge of 0 may lie lower.", "At a charge of +1, it has 1 Ge at 1.68 Å. At a charge of −1, it has 4 Ba at 2.50 to 2.58 Å.", "Not every starting structure settled in the search for a distortion that traps an electron at a charge of +1, so a lower state at a charge of 0 may have been missed.", "These further numbers aren't settled. By r²SCAN's own states, at +1, 0 and −1, (+1/0) lies 0.21 eV inside the conduction band. A carrier in a wide orbital is counted from its band edge there, and moves with it from r²SCAN to HSE06. The energy of so spread an electron depends on the cell. At its one k-point, the perfect crystal's lowest empty level lies 0.35 eV above the conduction-band bottom.", "The level (+1/−1) lies so near the conduction-band bottom that the charge −1 may not be stable. Only its likeliest places were calculated, so a lower one may have been missed. Only the nearest neighbours are listed, so longer bonds may be left out.", "The remaining notes are on the crystal's structure and ground state.", "In r²SCAN, a gap as narrow as this crystal's is often half the real one, or less."]}, "run_times": {"this_property": ["Our DFT code, r²SCAN single point, 2 runs (12 atoms): 12 s (24 k-points) and 19 s (90 k-points) on 4 vCPUs (AMD EPYC).", "Our DFT code, HSE06 single point with band energies, 2 runs (12 atoms, 32 k-points): 1.9 min (bands at 2 k-points) and 2.0 min (bands at 4 k-points) on 32 vCPUs (AMD EPYC).", "Our DFT code, r²SCAN single point with band energies (12 atoms, 54 k-points, bands at 4 k-points): 17 s on 4 vCPUs (AMD EPYC).", "Our DFT code, r²SCAN DFPT permittivity and Born charges with their ground state (12 atoms, 24 k-points): 3.1 min on 16 vCPUs (AMD EPYC).", "Our DFT code, r²SCAN DFPT Γ-point phonons with their ground state (12 atoms, 24 k-points): 9.8 min on 16 vCPUs (AMD EPYC).", "pydefect, finite-size charge corrections, 12 runs: 2 s each on 4 vCPUs (AMD EPYC), summing to 24 s.", "Its runs, timed or not, include those on the perfect crystal, and any on an element, but not those behind its hull of competing phases."]}}